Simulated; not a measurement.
{"formula": "Nb2WO7F", "space_group": "Cmmm", "property": "Bader charges", "method": {"name": "r²SCAN+U (U = 3 eV on W), with Bader's analysis of the density", "program": "our DFT code", "known_error": "In our tests on over 100 crystals, our DFT code's and VASP's mean charges of an element differed by 0.01 e in the median, and by about 0.3 e at most, in perchlorates, where our DFT code's match a calculation with all the electrons."}, "notes": ["Sites are numbered by element in the order of the structure's list, and are given only where an element's atoms differ by 0.05 e or more.", "A Bader charge is not an oxidation state: in a salt it's usually smaller, and in an alloy it also counts how the atoms share the space.", "Our own script averages the atoms' charges, and gives any maximum of the density on a bond between two like atoms of a non-metal or metalloid to those atoms.", "Electrons between the atoms, as in an electride, count as an atom's unless the density has a maximum there.", "The values leave out spin–orbit coupling.", "The remaining notes are on the crystal's structure and ground state.", "The magnetic orders were compared without spin–orbit coupling, which is strong on W, and can change which is lowest.", "r²SCAN+U can choose the wrong magnetic order, or give one to a crystal that really has none.", "A U can give moments to a compound with one d electron that really has none, as it does the metal SrVO₃, and VO₂, whose ions really pair."], "caution": "The crystal's structure or ground state is in some doubt; see the notes after the results.", "values": {"mean_charges_e": {"Nb": 2.89, "W": 3.06, "O": -1.16, "F": -0.73}, "charges_of_unlike_sites_e": {"O1": -1.11, "O2": -1.12, "O3": -1.19}, "mean_basin_volumes_Å3": {"Nb": 8.8, "W": 9.3, "O": 13.1, "F": 12.7}}, "structure": {"cell": {"a": 6.473, "b": 10.583, "c": 3.828}, "sites": [["Nb", "4i", 0, 0.3032, 0], ["W", "2a", 0, 0, 0], ["O", "2d", 0, 0, 0.5], ["O", "4j", 0, 0.3091, 0.5], ["O", "8p", 0.1908, 0.1429, 0], ["F", "2b", 0.5, 0, 0]], "relaxed_in": "r²SCAN+U (U = 3 eV on W)", "starting_structure": "a calculated one, made by putting other elements into a structure from the Materials Project or the Crystallography Open Database and relaxing it with the learned potential PET-OMat"}, "ground_state": {"method": "r²SCAN+U", "program": "our DFT code", "energy_above_hull_meV_per_atom": 30, "magnetic_order": "antiferromagnetic"}, "notes_on_the_results": {"notes": ["The remaining notes are on the crystal's structure and ground state.", "The ground state's Fermi level lies about 1.7 eV above a gap of about 1.0 eV, with 2 electrons between them for every 22 atoms.", "The crystal comes out as a metal with its U, which suits insulators: a U favours moments, and an order of charges or orbitals that would open a gap can be missed.", "Spin–orbit coupling takes the ground state's largest spin moment from 0.32 to 0.20 μB."]}, "run_times": {"this_property": ["Our DFT code, r²SCAN+U single point with Bader charges (22 atoms, 352 k-points, spin-polarised): 2.6 min on 16 vCPUs (Intel Xeon)."]}}